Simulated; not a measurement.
{"formula": "MgNb4VO12", "space_group": "P1", "property": "magnetic ordering temperature, exchange couplings and magnons", "method": {"name": "r²SCAN+U (U = 1 eV on V) fit to collinear orders' energies, with a classical Monte Carlo", "program": "The DFT code and UppASD 6.0.2", "known_error": "On oxides and fluorides with a U it was mostly too low, and came within a quarter of the measured ordering temperature for 7 of 9 in our first test but only 1 of 11 in a second, where it gave 0.1 to 2 times the measured one, and it was far too high for a ferromagnetic iodide."}, "notes": ["The couplings are from the energies of collinear orders, with the relaxed crystal held. 14 runs were made, in cells of up to 36 atoms. The k-meshes have 24 to 27 points.", "The magnons are from linear spin-wave theory without anisotropy.", "The Curie–Weiss temperature is much rougher than an ordering temperature, and can have the wrong sign where couplings compete.", "A coupling's neighbours are the number of such pairs that an atom of its first site has, on average.", "With the same couplings, quantum spins S would have mean-field and Curie–Weiss temperatures (S + 1)/S times as large as these classical ones.", "With a U the couplings and magnons may still be too strong. Classical spins order too low, which can hide that in the temperature.", "The remaining notes are on the crystal's structure and ground state.", "In our tests on oxides, the gap in r²SCAN with a U missed measured ones by 0.5 eV on average, and was about as often too wide as too narrow.", "r²SCAN+U can choose the wrong magnetic order, or give one to a crystal that really has none."], "caution": "The crystal's structure or ground state is in some doubt; see the notes after the results.", "values": {"neel_temperature_K": 6.4, "mean_field_temperature_K": 13, "curie_weiss_temperature_K": -11, "model_keeps_the_order": true, "magnon_bandwidth_meV": 2.3, "fastest_magnon_speed_km_per_s": 1.7, "slowest_magnon_speed_km_per_s": 0.55, "mean_spins_with_what_they_induce_μB": {"V": 3.0}, "chief_couplings": [{"pair": "V–V", "distance_Å": 5.2, "neighbours": 2, "spins": "opposed", "J_meV": -0.1}, {"pair": "V–V", "distance_Å": 5.62, "neighbours": 2, "spins": "opposed", "J_meV": -1.32}, {"pair": "V–V", "distance_Å": 7.55, "neighbours": 2, "spins": "opposed", "J_meV": -0.11}, {"pair": "V–V", "distance_Å": 7.66, "neighbours": 2, "spins": "parallel", "J_meV": 0.1}, {"pair": "V–V", "distance_Å": 8.99, "neighbours": 2, "spins": "parallel", "J_meV": -0.02}, {"pair": "V–V", "distance_Å": 9.15, "neighbours": 2, "spins": "parallel", "J_meV": 0.02}]}, "structure": {"cell": {"a": 5.203, "b": 5.625, "c": 7.553, "alpha": 84.74, "beta": 89.67, "gamma": 90.06}, "sites": [["Mg", "1a", 0.0003, 0.001, 0.0002], ["Nb", "1a", 0.0161, 0.5712, 0.2968], ["Nb", "1a", 0.4916, 0.0929, 0.7801], ["Nb", "1a", 0.5098, 0.0942, 0.2811], ["Nb", "1a", 0.9879, 0.5695, 0.7992], ["V", "1a", 0.997, 0.993, 0.4924], ["O", "1a", 0.1013, 0.6374, 0.5546], ["O", "1a", 0.1804, 0.2953, 0.8732], ["O", "1a", 0.1793, 0.9404, 0.2443], ["O", "1a", 0.2879, 0.8354, 0.864], ["O", "1a", 0.3136, 0.419, 0.2521], ["O", "1a", 0.3647, 0.1152, 0.5485], ["O", "1a", 0.6379, 0.1095, 0.0495], ["O", "1a", 0.6882, 0.4198, 0.7564], ["O", "1a", 0.7031, 0.827, 0.3657], ["O", "1a", 0.8154, 0.9354, 0.7471], ["O", "1a", 0.815, 0.2977, 0.3666], ["O", "1a", 0.906, 0.6419, 0.0547]], "relaxed_in": "r²SCAN+U (U = 1 eV on V)", "starting_structure": "a calculated one from the Materials Project"}, "ground_state": {"method": "r²SCAN+U", "program": "dft", "energy_above_hull_meV_per_atom": 76, "magnetic_order": "antiferromagnetic"}, "notes_on_the_results": {"notes": ["They are fitted to E = −Σ J e·e over pairs of unit vectors, so a positive J favours parallel spins. There are 6 couplings, out to 9.1 Å, which take in those of longer bonds. The fit has no separate term for one bond within that reach, at 7.67 Å, so its coupling is either missing or taken in by others. The fit misses the energies by 0.01 meV per spin, where those energies span 3.1 meV per spin.", "All of one atom's couplings add up to: V +3.25 meV. In such a sum each counts as positive where it favours this order. In the model, parallel spins lie 3.1 meV per spin above this order, with the structure held.", "In the model this order is stable against every small turn, so no spiral, canting or other order lies lower.", "The remaining notes are on the crystal's structure and ground state.", "Another structure of this formula, one from the Materials Project in space group P1 too but with its atoms arranged differently, lies 11 meV per atom below the crystal."]}, "run_times": {"this_property": ["r²SCAN+U single point, 14 runs (36 atoms, spin-polarised): from 16 s (24 k-points) to 57 s (3×3×3 k-mesh) on 16 vCPUs, summing to 6.9 min.", "UppASD, classical Heisenberg Monte Carlo temperature scan with the model's ground state and spin waves (2 spins and 12 couplings per cell, supercells of some thousands of spins): 19 s on 16 vCPUs (AMD EPYC).", "Together these used 1.9 vCPU-hours."]}}